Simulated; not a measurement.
{"material": "amorphous Y₀.₈B₀.₂O₁.₀₉N₀.₂₇ on GaN", "family": "amorphous insulators on GaN and silicon carbide", "design": {"channel": "GaN", "host": "Y", "guest": "B", "share": 0.2, "nitrogen": 0.2}, "what": "one periodic stack of amorphous Y₀.₈B₀.₂O₁.₀₉N₀.₂₇ and GaN(0001), with two interfaces", "formula": "Ga120Y37B9H18N134O57", "method": "Quenched from the melt with the learned potential PET-MAD, and partly relaxed in r²SCAN with the channel's inner planes held. The barriers use this stack's line-up, HSE06 edges for the channel, and dielectric-dependent PBE0 edges for the vibrating glass. The channel is two mirrored halves, whose backs are capped with hydrogen and face each other across a gap.", "check_against_measurements": {"summary": "Barriers for holes were compared with 18 photoemission values from three groups, mostly of simple oxides on GaN. A change of insulator within one group's values was 0.63 eV off, against 1.03 eV for predicting no change, but among the metal oxides alone it was hardly better than predicting no change. Barriers for electrons failed the same check (1.6 eV off, no better than no change), and oxynitrides, the interface's own dipole and the other properties are unchecked.", "properties": {"barrier for holes": {"bar": "missed, with an error in a change of 0.63 eV, where 0.5 was allowed and predicting no change gives 1.03", "least_change_taken_as_resolved": "0.65 eV"}}, "failed": {"barrier for electrons": "an error in a change of 1.63 eV, against a bar of 0.50 and 1.60 for predicting no change"}}, "known_limit": "Against 12 measured cases on GaN and SiC, ten of this method's conduction edges were within about 0.8 eV, as often high as low. MgO's was about 3 eV too low, and that of an oxide of Al and Ti 1.5 eV too high. So a change in the barrier for electrons between insulators was no better than predicting none.", "caveats": ["By our own rule, a cell is partly crystallised if its cations' strongest Bragg peak is over half a perfect crystal's. Glassy ones have 0.15 to 0.4 of it, and some lie between.", "The hybrid's gaps of these glasses can miss those of real films by about 2 eV either way. Silica's is 9.9 eV against a measured 8.9 (Afanas'ev and Stesmans, 2000), and MgO's barriers on GaN are 2.3 eV for holes and 0.1 for electrons, against a measured 1.2 and 2.8 (Supardan and colleagues, 2019)."], "quench_ps": 13.8, "partly_crystallised": false, "strongest_bragg_peak_of_the_cations": 0.299, "barriers_ev": {"electrons": 1.063, "holes": 0.414}, "r2scan_gap_at_one_k_point_ev": 1.449, "largest_force_left_ev_angstrom": 0.106, "structure_from_learned_potential": {"lattice_angstrom": [[9.567, 5.524, 0.0], [-9.567, 5.524, 0.0], [0.0, 0.0, 46.386]], "sites_fractional": [["Ga", 0.9965, 0.5007, 0.6024], ["Ga", 0.1717, 0.8372, 0.6047], ["Ga", 0.9988, 0.9996, 0.5971], ["Ga", 0.1639, 0.334, 0.6085], ["Ga", 0.3226, 0.6598, 0.607], ["Ga", 0.3363, 0.1715, 0.6074], ["Ga", 0.4946, 0.5003, 0.6073], ["Ga", 0.6635, 0.8324, 0.6057], ["Ga", 0.5032, 0.9986, 0.6025], ["Ga", 0.6588, 0.3368, 0.6025], ["Ga", 0.8378, 0.6687, 0.6062], ["Ga", 0.8343, 0.1696, 0.6042], ["N", 0.1624, 0.6686, 0.59], ["N", 0.3382, 0.0058, 0.5913], ["N", 0.1666, 0.1684, 0.5926], ["N", 0.3298, 0.4964, 0.5915], ["N", 0.4937, 0.8263, 0.5912], ["N", 0.4946, 0.3367, 0.5896], ["N", 0.6674, 0.667, 0.5929], ["N", 0.8315, 0.0009, 0.5903], ["N", 0.6679, 0.1707, 0.5909], ["N", 0.8302, 0.5012, 0.5908], ["N", 0.002, 0.8342, 0.5905], ["N", 0.9981, 0.3323, 0.5905], ["Ga", 0.1672, 0.6671, 0.5486], ["Ga", 0.334, 0.0015, 0.5491], ["Ga", 0.1696, 0.17, 0.549], ["Ga", 0.3334, 0.4996, 0.5498], ["Ga", 0.4982, 0.831, 0.5491], ["Ga", 0.4986, 0.3343, 0.5486], ["Ga", 0.6659, 0.6657, 0.5499], ["Ga", 0.8313, 0.9999, 0.5478], ["Ga", 0.667, 0.1676, 0.5484], ["Ga", 0.8332, 0.5004, 0.5486], ["Ga", 0.0003, 0.8313, 0.548], ["Ga", 0.0006, 0.3331, 0.5488], ["N", 0.0, 0.5, 0.5351], ["N", 0.1667, 0.8333, 0.5351], ["N", 0.0, 0.0, 0.5351], ["N", 0.1667, 0.3333, 0.5351], ["N", 0.3333, 0.6667, 0.5351], ["N", 0.3333, 0.1667, 0.5351], ["N", 0.5, 0.5, 0.5351], ["N", 0.6667, 0.8333, 0.5351], ["N", 0.5, 0.0, 0.5351], ["N", 0.6667, 0.3333, 0.5351], ["N", 0.8333, 0.6667, 0.5351], ["N", 0.8333, 0.1667, 0.5351], ["Ga", 0.0, 0.5, 0.4929], ["Ga", 0.1667, 0.8333, 0.4929], ["Ga", 0.0, 0.0, 0.4929], ["Ga", 0.1667, 0.3333, 0.4929], ["Ga", 0.3333, 0.6667, 0.4929], ["Ga", 0.3333, 0.1667, 0.4929], ["Ga", 0.5, 0.5, 0.4929], ["Ga", 0.6667, 0.8333, 0.4929], ["Ga", 0.5, 0.0, 0.4929], ["Ga", 0.6667, 0.3333, 0.4929], ["Ga", 0.8333, 0.6667, 0.4929], ["Ga", 0.8333, 0.1667, 0.4929], ["N", 0.1667, 0.6667, 0.4791], ["N", 0.3333, 1.0, 0.4791], ["N", 0.1667, 0.1667, 0.4791], ["N", 0.3333, 0.5, 0.4791], ["N", 0.5, 0.8333, 0.4791], ["N", 0.5, 0.3333, 0.4791], ["N", 0.6667, 0.6667, 0.4791], ["N", 0.8333, 1.0, 0.4791], ["N", 0.6667, 0.1667, 0.4791], ["N", 0.8333, 0.5, 0.4791], ["N", 0.0, 0.8333, 0.4791], ["N", 1.0, 0.3333, 0.4791], ["Ga", 0.1667, 0.6667, 0.4369], ["Ga", 0.3333, 1.0, 0.4369], ["Ga", 0.1667, 0.1667, 0.4369], ["Ga", 0.3333, 0.5, 0.4369], ["Ga", 0.5, 0.8333, 0.4369], ["Ga", 0.5, 0.3333, 0.4369], ["Ga", 0.6667, 0.6667, 0.4369], ["Ga", 0.8333, 1.0, 0.4369], ["Ga", 0.6667, 0.1667, 0.4369], ["Ga", 0.8333, 0.5, 0.4369], ["Ga", 0.0, 0.8333, 0.4369], ["Ga", 1.0, 0.3333, 0.4369], ["N", 0.0, 0.5, 0.4231], ["N", 0.1667, 0.8333, 0.4231], ["N", 0.0, 0.0, 0.4231], ["N", 0.1667, 0.3333, 0.4231], ["N", 0.3333, 0.6667, 0.4231], ["N", 0.3333, 0.1667, 0.4231], ["N", 0.5, 0.5, 0.4231], ["N", 0.6667, 0.8333, 0.4231], ["N", 0.5, 0.0, 0.4231], ["N", 0.6667, 0.3333, 0.4231], ["N", 0.8333, 0.6667, 0.4231], ["N", 0.8333, 0.1667, 0.4231], ["Ga", 0.0, 0.5, 0.3809], ["Ga", 0.1667, 0.8333, 0.3809], ["Ga", 0.0, 0.0, 0.3809], ["Ga", 0.1667, 0.3333, 0.3809], ["Ga", 0.3333, 0.6667, 0.3809], ["Ga", 0.3333, 0.1667, 0.3809], ["Ga", 0.5, 0.5, 0.3809], ["Ga", 0.6667, 0.8333, 0.3809], ["Ga", 0.5, 0.0, 0.3809], ["Ga", 0.6667, 0.3333, 0.3809], ["Ga", 0.8333, 0.6667, 0.3809], ["Ga", 0.8333, 0.1667, 0.3809], ["N", 0.1667, 0.6667, 0.3671], ["N", 0.3333, 1.0, 0.3671], ["N", 0.1667, 0.1667, 0.3671], ["N", 0.3333, 0.5, 0.3671], ["N", 0.5, 0.8333, 0.3671], ["N", 0.5, 0.3333, 0.3671], ["N", 0.6667, 0.6667, 0.3671], ["N", 0.8333, 1.0, 0.3671], ["N", 0.6667, 0.1667, 0.3671], ["N", 0.8333, 0.5, 0.3671], ["N", 0.0, 0.8333, 0.3671], ["N", 1.0, 0.3333, 0.3671], ["H", 0.3333, 1.0, 0.3451], ["H", 0.1667, 0.1667, 0.3451], ["H", 0.3333, 0.5, 0.3451], ["H", 0.5, 0.8333, 0.3451], ["H", 0.6667, 0.6667, 0.3451], ["H", 0.6667, 0.1667, 0.3451], ["H", 0.8333, 0.5, 0.3451], ["H", 0.0, 0.8333, 0.3451], ["H", 1.0, 0.3333, 0.3451], ["Ga", 0.0054, 0.4941, 0.9948], ["Ga", 0.1688, 0.8266, 0.9953], ["Ga", 0.9991, 0.9957, 0.0006], ["Ga", 0.1662, 0.3279, 0.0092], ["Ga", 0.3356, 0.6664, 0.0004], ["Ga", 0.3381, 0.1614, 0.0027], ["Ga", 0.5012, 0.4995, 0.0009], ["Ga", 0.6678, 0.8354, 0.9988], ["Ga", 0.5031, 0.0022, 0.0002], ["Ga", 0.6718, 0.3343, 0.9986], ["Ga", 0.8326, 0.6653, 0.9966], ["Ga", 0.8308, 0.1614, 0.0005], ["N", 0.1652, 0.6612, 0.0124], ["N", 0.3302, 0.9906, 0.0143], ["N", 0.1682, 0.1618, 0.0149], ["N", 0.3332, 0.4976, 0.0146], ["N", 0.5018, 0.832, 0.014], ["N", 0.5043, 0.3336, 0.014], ["N", 0.6689, 0.6674, 0.013], ["N", 0.8347, 0.9981, 0.0143], ["N", 0.6697, 0.1692, 0.0143], ["N", 0.8404, 0.5015, 0.0115], ["N", 0.0018, 0.8287, 0.012], ["N", 0.9992, 0.3301, 0.0139], ["Ga", 0.1656, 0.6662, 0.0547], ["Ga", 0.3323, 0.9967, 0.0558], ["Ga", 0.1666, 0.1636, 0.0574], ["Ga", 0.3355, 0.5022, 0.0572], ["Ga", 0.5009, 0.8337, 0.0557], ["Ga", 0.5017, 0.3337, 0.056], ["Ga", 0.6687, 0.6679, 0.0553], ["Ga", 0.8331, 0.9995, 0.056], ["Ga", 0.6665, 0.1672, 0.0559], ["Ga", 0.8348, 0.5009, 0.0543], ["Ga", 0.0006, 0.8313, 0.0547], ["Ga", 0.9973, 0.3339, 0.0565], ["N", 0.0, 0.5, 0.0698], ["N", 0.1667, 0.8333, 0.0698], ["N", 0.0, 0.0, 0.0698], ["N", 0.1667, 0.3333, 0.0698], ["N", 0.3333, 0.6667, 0.0698], ["N", 0.3333, 0.1667, 0.0698], ["N", 0.5, 0.5, 0.0698], ["N", 0.6667, 0.8333, 0.0698], ["N", 0.5, 0.0, 0.0698], ["N", 0.6667, 0.3333, 0.0698], ["N", 0.8333, 0.6667, 0.0698], ["N", 0.8333, 0.1667, 0.0698], ["Ga", 0.0, 0.5, 0.112], ["Ga", 0.1667, 0.8333, 0.112], ["Ga", 0.0, 0.0, 0.112], ["Ga", 0.1667, 0.3333, 0.112], ["Ga", 0.3333, 0.6667, 0.112], ["Ga", 0.3333, 0.1667, 0.112], ["Ga", 0.5, 0.5, 0.112], ["Ga", 0.6667, 0.8333, 0.112], ["Ga", 0.5, 0.0, 0.112], ["Ga", 0.6667, 0.3333, 0.112], ["Ga", 0.8333, 0.6667, 0.112], ["Ga", 0.8333, 0.1667, 0.112], ["N", 0.1667, 0.6667, 0.1258], ["N", 0.3333, 1.0, 0.1258], ["N", 0.1667, 0.1667, 0.1258], ["N", 0.3333, 0.5, 0.1258], ["N", 0.5, 0.8333, 0.1258], ["N", 0.5, 0.3333, 0.1258], ["N", 0.6667, 0.6667, 0.1258], ["N", 0.8333, 1.0, 0.1258], ["N", 0.6667, 0.1667, 0.1258], ["N", 0.8333, 0.5, 0.1258], ["N", 0.0, 0.8333, 0.1258], ["N", 1.0, 0.3333, 0.1258], ["Ga", 0.1667, 0.6667, 0.168], ["Ga", 0.3333, 1.0, 0.168], ["Ga", 0.1667, 0.1667, 0.168], ["Ga", 0.3333, 0.5, 0.168], ["Ga", 0.5, 0.8333, 0.168], ["Ga", 0.5, 0.3333, 0.168], ["Ga", 0.6667, 0.6667, 0.168], ["Ga", 0.8333, 1.0, 0.168], ["Ga", 0.6667, 0.1667, 0.168], ["Ga", 0.8333, 0.5, 0.168], ["Ga", 0.0, 0.8333, 0.168], ["Ga", 1.0, 0.3333, 0.168], ["N", 0.0, 0.5, 0.1818], ["N", 0.1667, 0.8333, 0.1818], ["N", 0.0, 0.0, 0.1818], ["N", 0.1667, 0.3333, 0.1818], ["N", 0.3333, 0.6667, 0.1818], ["N", 0.3333, 0.1667, 0.1818], ["N", 0.5, 0.5, 0.1818], ["N", 0.6667, 0.8333, 0.1818], ["N", 0.5, 0.0, 0.1818], ["N", 0.6667, 0.3333, 0.1818], ["N", 0.8333, 0.6667, 0.1818], ["N", 0.8333, 0.1667, 0.1818], ["Ga", 0.0, 0.5, 0.224], ["Ga", 0.1667, 0.8333, 0.224], ["Ga", 0.0, 0.0, 0.224], ["Ga", 0.1667, 0.3333, 0.224], ["Ga", 0.3333, 0.6667, 0.224], ["Ga", 0.3333, 0.1667, 0.224], ["Ga", 0.5, 0.5, 0.224], ["Ga", 0.6667, 0.8333, 0.224], ["Ga", 0.5, 0.0, 0.224], ["Ga", 0.6667, 0.3333, 0.224], ["Ga", 0.8333, 0.6667, 0.224], ["Ga", 0.8333, 0.1667, 0.224], ["N", 0.1667, 0.6667, 0.2378], ["N", 0.3333, 1.0, 0.2378], ["N", 0.1667, 0.1667, 0.2378], ["N", 0.3333, 0.5, 0.2378], ["N", 0.5, 0.8333, 0.2378], ["N", 0.5, 0.3333, 0.2378], ["N", 0.6667, 0.6667, 0.2378], ["N", 0.8333, 1.0, 0.2378], ["N", 0.6667, 0.1667, 0.2378], ["N", 0.8333, 0.5, 0.2378], ["N", 0.0, 0.8333, 0.2378], ["N", 1.0, 0.3333, 0.2378], ["H", 0.3333, 1.0, 0.2598], ["H", 0.1667, 0.1667, 0.2598], ["H", 0.3333, 0.5, 0.2598], ["H", 0.5, 0.8333, 0.2598], ["H", 0.6667, 0.6667, 0.2598], ["H", 0.6667, 0.1667, 0.2598], ["H", 0.8333, 0.5, 0.2598], ["H", 0.0, 0.8333, 0.2598], ["H", 1.0, 0.3333, 0.2598], ["Y", 0.4906, 0.0022, 0.7989], ["O", 0.4105, 0.687, 0.9021], ["O", 0.2328, 0.47, 0.8842], ["N", 0.6789, 0.8676, 0.6463], ["B", 0.8957, 0.8531, 0.7153], ["Y", 0.6315, 0.8044, 0.7449], ["O", 0.9431, 0.2272, 0.767], ["O", 0.2531, 0.2905, 0.9288], ["Y", 0.5851, 0.365, 0.7853], ["N", 0.3733, 0.2068, 0.6473], ["N", 0.7442, 0.8884, 0.8373], ["O", 0.4886, 0.671, 0.7819], ["O", 0.8453, 0.4044, 0.7534], ["O", 0.5503, 0.9255, 0.7288], ["B", 0.3603, 0.5964, 0.8778], ["O", 0.1776, 0.611, 0.6995], ["O", 0.8783, 0.5008, 0.696], ["O", 0.5614, 0.1857, 0.6971], ["N", 0.2567, 0.6018, 0.6443], ["Y", 0.8607, 0.0164, 0.9333], ["O", 0.7399, 0.8464, 0.9002], ["O", 0.4913, 0.5013, 0.9614], ["O", 0.1729, 0.5551, 0.7587], ["O", 0.5479, 0.1653, 0.7647], ["Y", 0.3336, 0.4729, 0.756], ["O", 0.0918, 0.5494, 0.831], ["N", 0.2609, 0.9121, 0.7062], ["B", 0.124, 0.4758, 0.6454], ["N", 0.4997, 0.4819, 0.6501], ["B", 0.1442, 0.9067, 0.7207], ["Y", 0.2948, 0.9967, 0.8567], ["O", 0.5162, 0.0102, 0.9617], ["O", 0.5465, 0.9979, 0.6432], ["N", 0.4309, 0.6379, 0.8507], ["Y", 0.3213, 0.7667, 0.7322], ["O", 0.223, 0.4239, 0.7995], ["Y", 0.6116, 0.6602, 0.8208], ["Y", 0.8833, 0.8608, 0.8664], ["O", 0.4978, 0.4224, 0.8209], ["O", 0.5894, 0.0255, 0.9027], ["O", 0.1954, 0.8616, 0.6434], ["O", 0.3239, 0.0683, 0.8119], ["O", 0.6835, 0.8491, 0.9592], ["Y", 0.6934, 0.6904, 0.6657], ["Y", 0.2214, 0.4697, 0.9356], ["B", 0.4943, 0.3453, 0.6485], ["O", 0.9386, 0.5114, 0.8889], ["N", 0.8472, 0.2613, 0.8286], ["B", 0.8447, 0.6036, 0.7919], ["O", 0.6008, 0.2313, 0.8311], ["O", 0.6303, 0.3542, 0.6423], ["O", 0.3072, 0.8315, 0.7803], ["N", 0.9093, 0.9869, 0.7187], ["O", 0.8139, 0.4888, 0.809], ["O", 0.5598, 0.4873, 0.9035], ["Y", 0.9812, 0.6313, 0.9345], ["Y", 0.3039, 0.6475, 0.8117], ["Y", 0.0768, 0.1431, 0.7496], ["Y", 0.5629, 0.3894, 0.8653], ["Y", 0.3843, 0.0241, 0.6672], ["N", 0.1658, 0.322, 0.7143], ["Y", 0.028, 0.4307, 0.723], ["O", 0.0774, 0.844, 0.8438], ["O", 0.8652, 0.6892, 0.6455], ["Y", 0.8072, 0.2873, 0.932], ["O", 0.5786, 0.4145, 0.7385], ["O", 0.8608, 0.2315, 0.7026], ["Y", 0.8022, 0.5635, 0.7325], ["O", 0.7934, 0.1292, 0.6454], ["N", 0.0131, 0.4685, 0.9533], ["Y", 0.9905, 0.1641, 0.6824], ["Y", 0.4211, 0.1854, 0.7314], ["O", 0.9952, 0.4809, 0.6432], ["Y", 0.1802, 0.0108, 0.9379], ["B", 0.725, 0.25, 0.8313], ["Y", 0.7222, 0.1438, 0.7431], ["O", 0.7511, 0.7315, 0.7126], ["O", 0.956, 0.231, 0.9036], ["Y", 0.258, 0.2551, 0.8162], ["O", 0.055, 0.054, 0.7943], ["N", 0.9985, 0.8076, 0.7134], ["Y", 0.9511, 0.6177, 0.8478], ["O", 0.6783, 0.3442, 0.9585], ["O", 0.3456, 0.1525, 0.9639], ["Y", 0.7564, 0.3064, 0.6728], ["O", 0.3696, 0.0172, 0.9042], ["O", 0.8221, 0.6642, 0.9553], ["N", 0.1173, 0.3397, 0.6483], ["O", 0.0093, 0.006, 0.961], ["Y", 0.1639, 0.2178, 0.8873], ["O", 0.7343, 0.6154, 0.7811], ["O", 0.0544, 0.9975, 0.8983], ["Y", 0.0642, 0.6977, 0.6749], ["Y", 0.3149, 0.4978, 0.6807], ["Y", 0.3905, 0.8469, 0.9365], ["Y", 0.8757, 0.0783, 0.8105], ["Y", 0.9888, 0.4249, 0.7899], ["O", 0.5841, 0.2402, 0.9003], ["Y", 0.5757, 0.8639, 0.87], ["O", 0.9778, 0.6874, 0.7835], ["O", 0.3321, 0.2754, 0.7679], ["O", 0.4281, 0.907, 0.8423], ["Y", 0.1411, 0.9095, 0.7899], ["Y", 0.4866, 0.3281, 0.9382], ["O", 0.3404, 0.6559, 0.9608], ["B", 0.6713, 0.992, 0.6468], ["O", 0.3334, 0.2175, 0.8624], ["O", 0.1778, 0.003, 0.744], ["N", 0.1706, 0.8147, 0.9527], ["O", 0.066, 0.2105, 0.8447], ["B", 0.5173, 0.0965, 0.9027], ["O", 0.7596, 0.632, 0.8532], ["O", 0.8334, 0.1574, 0.9609], ["Y", 0.6408, 0.6691, 0.9332], ["O", 0.4389, 0.6337, 0.7202], ["O", 0.6843, 0.9972, 0.7804], ["Y", 0.0122, 0.3678, 0.8651]]}, "structure_after_r2scan": {"lattice_angstrom": [[9.567, 5.524, 0.0], [-9.567, 5.524, 0.0], [0.0, 0.0, 46.386]], "sites_fractional": [["Ga", 0.9954, 0.5013, 0.6027], ["Ga", 0.1702, 0.8379, 0.6051], ["Ga", 0.9975, 0.9997, 0.5975], ["Ga", 0.1632, 0.3347, 0.6085], ["Ga", 0.3206, 0.6599, 0.6077], ["Ga", 0.3359, 0.1716, 0.6079], ["Ga", 0.4939, 0.5006, 0.6078], ["Ga", 0.6622, 0.8332, 0.6057], ["Ga", 0.5017, 0.9993, 0.6029], ["Ga", 0.6584, 0.3377, 0.6027], ["Ga", 0.8367, 0.6695, 0.6067], ["Ga", 0.8342, 0.1708, 0.6043], ["N", 0.1613, 0.6692, 0.5901], ["N", 0.3373, 0.006, 0.5914], ["N", 0.166, 0.1688, 0.5928], ["N", 0.3296, 0.4977, 0.5918], ["N", 0.4925, 0.8273, 0.5914], ["N", 0.4942, 0.3373, 0.5898], ["N", 0.6664, 0.6679, 0.5931], ["N", 0.8306, 0.002, 0.5904], ["N", 0.6671, 0.1713, 0.5911], ["N", 0.8295, 0.5022, 0.591], ["N", 0.0006, 0.8345, 0.5906], ["N", 0.9976, 0.3335, 0.5904], ["Ga", 0.1671, 0.6673, 0.5489], ["Ga", 0.334, 0.0015, 0.5493], ["Ga", 0.1696, 0.1701, 0.5492], ["Ga", 0.3334, 0.4999, 0.5501], ["Ga", 0.4977, 0.8309, 0.5493], ["Ga", 0.4986, 0.3344, 0.5488], ["Ga", 0.6658, 0.6657, 0.5501], ["Ga", 0.8312, 0.0001, 0.548], ["Ga", 0.6668, 0.1677, 0.5487], ["Ga", 0.8331, 0.5006, 0.5488], ["Ga", 0.0002, 0.8313, 0.5483], ["Ga", 0.0005, 0.3333, 0.5488], ["N", 0.0, 0.5, 0.5351], ["N", 0.1667, 0.8333, 0.5351], ["N", 0.0, 0.0, 0.5351], ["N", 0.1667, 0.3333, 0.5351], ["N", 0.3333, 0.6667, 0.5351], ["N", 0.3333, 0.1667, 0.5351], ["N", 0.5, 0.5, 0.5351], ["N", 0.6667, 0.8333, 0.5351], ["N", 0.5, 0.0, 0.5351], ["N", 0.6667, 0.3333, 0.5351], ["N", 0.8333, 0.6667, 0.5351], ["N", 0.8333, 0.1667, 0.5351], ["Ga", 0.0, 0.5, 0.4929], ["Ga", 0.1667, 0.8333, 0.4929], ["Ga", 0.0, 0.0, 0.4929], ["Ga", 0.1667, 0.3333, 0.4929], ["Ga", 0.3333, 0.6667, 0.4929], ["Ga", 0.3333, 0.1667, 0.4929], ["Ga", 0.5, 0.5, 0.4929], ["Ga", 0.6667, 0.8333, 0.4929], ["Ga", 0.5, 0.0, 0.4929], ["Ga", 0.6667, 0.3333, 0.4929], ["Ga", 0.8333, 0.6667, 0.4929], ["Ga", 0.8333, 0.1667, 0.4929], ["N", 0.1667, 0.6667, 0.4791], ["N", 0.3333, 1.0, 0.4791], ["N", 0.1667, 0.1667, 0.4791], ["N", 0.3333, 0.5, 0.4791], ["N", 0.5, 0.8333, 0.4791], ["N", 0.5, 0.3333, 0.4791], ["N", 0.6667, 0.6667, 0.4791], ["N", 0.8333, 1.0, 0.4791], ["N", 0.6667, 0.1667, 0.4791], ["N", 0.8333, 0.5, 0.4791], ["N", 0.0, 0.8333, 0.4791], ["N", 1.0, 0.3333, 0.4791], ["Ga", 0.1667, 0.6667, 0.4369], ["Ga", 0.3333, 1.0, 0.4369], ["Ga", 0.1667, 0.1667, 0.4369], ["Ga", 0.3333, 0.5, 0.4369], ["Ga", 0.5, 0.8333, 0.4369], ["Ga", 0.5, 0.3333, 0.4369], ["Ga", 0.6667, 0.6667, 0.4369], ["Ga", 0.8333, 1.0, 0.4369], ["Ga", 0.6667, 0.1667, 0.4369], ["Ga", 0.8333, 0.5, 0.4369], ["Ga", 0.0, 0.8333, 0.4369], ["Ga", 1.0, 0.3333, 0.4369], ["N", 0.0, 0.5, 0.4231], ["N", 0.1667, 0.8333, 0.4231], ["N", 0.0, 0.0, 0.4231], ["N", 0.1667, 0.3333, 0.4231], ["N", 0.3333, 0.6667, 0.4231], ["N", 0.3333, 0.1667, 0.4231], ["N", 0.5, 0.5, 0.4231], ["N", 0.6667, 0.8333, 0.4231], ["N", 0.5, 0.0, 0.4231], ["N", 0.6667, 0.3333, 0.4231], ["N", 0.8333, 0.6667, 0.4231], ["N", 0.8333, 0.1667, 0.4231], ["Ga", 0.0, 0.5, 0.3809], ["Ga", 0.1667, 0.8333, 0.3809], ["Ga", 0.0, 0.0, 0.3809], ["Ga", 0.1667, 0.3333, 0.3809], ["Ga", 0.3333, 0.6667, 0.3809], ["Ga", 0.3333, 0.1667, 0.3809], ["Ga", 0.5, 0.5, 0.3809], ["Ga", 0.6667, 0.8333, 0.3809], ["Ga", 0.5, 0.0, 0.3809], ["Ga", 0.6667, 0.3333, 0.3809], ["Ga", 0.8333, 0.6667, 0.3809], ["Ga", 0.8333, 0.1667, 0.3809], ["N", 0.1667, 0.6667, 0.3671], ["N", 0.3333, 1.0, 0.3671], ["N", 0.1667, 0.1667, 0.3671], ["N", 0.3333, 0.5, 0.3671], ["N", 0.5, 0.8333, 0.3671], ["N", 0.5, 0.3333, 0.3671], ["N", 0.6667, 0.6667, 0.3671], ["N", 0.8333, 1.0, 0.3671], ["N", 0.6667, 0.1667, 0.3671], ["N", 0.8333, 0.5, 0.3671], ["N", 0.0, 0.8333, 0.3671], ["N", 1.0, 0.3333, 0.3671], ["H", 0.3333, 1.0, 0.3451], ["H", 0.1667, 0.1667, 0.3451], ["H", 0.3333, 0.5, 0.3451], ["H", 0.5, 0.8333, 0.3451], ["H", 0.6667, 0.6667, 0.3451], ["H", 0.6667, 0.1667, 0.3451], ["H", 0.8333, 0.5, 0.3451], ["H", 0.0, 0.8333, 0.3451], ["H", 1.0, 0.3333, 0.3451], ["Ga", 0.0066, 0.4966, 0.995], ["Ga", 0.1701, 0.8287, 0.9955], ["Ga", 0.999, 0.9969, 0.0013], ["Ga", 0.1668, 0.3288, 0.0086], ["Ga", 0.3368, 0.6674, 0.9999], ["Ga", 0.3382, 0.1624, 0.0029], ["Ga", 0.5024, 0.4991, 0.0012], ["Ga", 0.669, 0.836, 0.9992], ["Ga", 0.5035, 0.0022, 0.0005], ["Ga", 0.6722, 0.3344, 0.9985], ["Ga", 0.8345, 0.666, 0.9973], ["Ga", 0.8313, 0.1627, 0.0], ["N", 0.1675, 0.6631, 0.0125], ["N", 0.3316, 0.9922, 0.0145], ["N", 0.1689, 0.1633, 0.0152], ["N", 0.3343, 0.4985, 0.0143], ["N", 0.5025, 0.8323, 0.014], ["N", 0.5051, 0.3336, 0.0143], ["N", 0.6702, 0.6677, 0.0132], ["N", 0.8347, 0.9998, 0.0146], ["N", 0.67, 0.1695, 0.0143], ["N", 0.8406, 0.5018, 0.0117], ["N", 0.0028, 0.83, 0.0124], ["N", 0.9999, 0.3311, 0.0137], ["Ga", 0.1659, 0.6665, 0.0545], ["Ga", 0.3323, 0.9968, 0.0558], ["Ga", 0.1667, 0.1642, 0.0573], ["Ga", 0.3354, 0.5023, 0.0569], ["Ga", 0.5008, 0.8336, 0.0557], ["Ga", 0.5019, 0.3337, 0.056], ["Ga", 0.6688, 0.668, 0.0553], ["Ga", 0.8329, 0.9998, 0.056], ["Ga", 0.6665, 0.1673, 0.0558], ["Ga", 0.8347, 0.5008, 0.0543], ["Ga", 0.0007, 0.8315, 0.0547], ["Ga", 0.9973, 0.3338, 0.0563], ["N", 0.0, 0.5, 0.0698], ["N", 0.1667, 0.8333, 0.0698], ["N", 0.0, 0.0, 0.0698], ["N", 0.1667, 0.3333, 0.0698], ["N", 0.3333, 0.6667, 0.0698], ["N", 0.3333, 0.1667, 0.0698], ["N", 0.5, 0.5, 0.0698], ["N", 0.6667, 0.8333, 0.0698], ["N", 0.5, 0.0, 0.0698], ["N", 0.6667, 0.3333, 0.0698], ["N", 0.8333, 0.6667, 0.0698], ["N", 0.8333, 0.1667, 0.0698], ["Ga", 0.0, 0.5, 0.112], ["Ga", 0.1667, 0.8333, 0.112], ["Ga", 0.0, 0.0, 0.112], ["Ga", 0.1667, 0.3333, 0.112], ["Ga", 0.3333, 0.6667, 0.112], ["Ga", 0.3333, 0.1667, 0.112], ["Ga", 0.5, 0.5, 0.112], ["Ga", 0.6667, 0.8333, 0.112], ["Ga", 0.5, 0.0, 0.112], ["Ga", 0.6667, 0.3333, 0.112], ["Ga", 0.8333, 0.6667, 0.112], ["Ga", 0.8333, 0.1667, 0.112], ["N", 0.1667, 0.6667, 0.1258], ["N", 0.3333, 1.0, 0.1258], ["N", 0.1667, 0.1667, 0.1258], ["N", 0.3333, 0.5, 0.1258], ["N", 0.5, 0.8333, 0.1258], ["N", 0.5, 0.3333, 0.1258], ["N", 0.6667, 0.6667, 0.1258], ["N", 0.8333, 1.0, 0.1258], ["N", 0.6667, 0.1667, 0.1258], ["N", 0.8333, 0.5, 0.1258], ["N", 0.0, 0.8333, 0.1258], ["N", 1.0, 0.3333, 0.1258], ["Ga", 0.1667, 0.6667, 0.168], ["Ga", 0.3333, 1.0, 0.168], ["Ga", 0.1667, 0.1667, 0.168], ["Ga", 0.3333, 0.5, 0.168], ["Ga", 0.5, 0.8333, 0.168], ["Ga", 0.5, 0.3333, 0.168], ["Ga", 0.6667, 0.6667, 0.168], ["Ga", 0.8333, 1.0, 0.168], ["Ga", 0.6667, 0.1667, 0.168], ["Ga", 0.8333, 0.5, 0.168], ["Ga", 0.0, 0.8333, 0.168], ["Ga", 1.0, 0.3333, 0.168], ["N", 0.0, 0.5, 0.1818], ["N", 0.1667, 0.8333, 0.1818], ["N", 0.0, 0.0, 0.1818], ["N", 0.1667, 0.3333, 0.1818], ["N", 0.3333, 0.6667, 0.1818], ["N", 0.3333, 0.1667, 0.1818], ["N", 0.5, 0.5, 0.1818], ["N", 0.6667, 0.8333, 0.1818], ["N", 0.5, 0.0, 0.1818], ["N", 0.6667, 0.3333, 0.1818], ["N", 0.8333, 0.6667, 0.1818], ["N", 0.8333, 0.1667, 0.1818], ["Ga", 0.0, 0.5, 0.224], ["Ga", 0.1667, 0.8333, 0.224], ["Ga", 0.0, 0.0, 0.224], ["Ga", 0.1667, 0.3333, 0.224], ["Ga", 0.3333, 0.6667, 0.224], ["Ga", 0.3333, 0.1667, 0.224], ["Ga", 0.5, 0.5, 0.224], ["Ga", 0.6667, 0.8333, 0.224], ["Ga", 0.5, 0.0, 0.224], ["Ga", 0.6667, 0.3333, 0.224], ["Ga", 0.8333, 0.6667, 0.224], ["Ga", 0.8333, 0.1667, 0.224], ["N", 0.1667, 0.6667, 0.2378], ["N", 0.3333, 1.0, 0.2378], ["N", 0.1667, 0.1667, 0.2378], ["N", 0.3333, 0.5, 0.2378], ["N", 0.5, 0.8333, 0.2378], ["N", 0.5, 0.3333, 0.2378], ["N", 0.6667, 0.6667, 0.2378], ["N", 0.8333, 1.0, 0.2378], ["N", 0.6667, 0.1667, 0.2378], ["N", 0.8333, 0.5, 0.2378], ["N", 0.0, 0.8333, 0.2378], ["N", 1.0, 0.3333, 0.2378], ["H", 0.3333, 1.0, 0.2598], ["H", 0.1667, 0.1667, 0.2598], ["H", 0.3333, 0.5, 0.2598], ["H", 0.5, 0.8333, 0.2598], ["H", 0.6667, 0.6667, 0.2598], ["H", 0.6667, 0.1667, 0.2598], ["H", 0.8333, 0.5, 0.2598], ["H", 0.0, 0.8333, 0.2598], ["H", 1.0, 0.3333, 0.2598], ["Y", 0.484, 0.9964, 0.7983], ["O", 0.3872, 0.6825, 0.9008], ["O", 0.2266, 0.461, 0.883], ["N", 0.6784, 0.8699, 0.6463], ["B", 0.8927, 0.8497, 0.7156], ["Y", 0.6239, 0.7994, 0.7455], ["O", 0.9364, 0.2277, 0.7655], ["O", 0.2531, 0.2943, 0.9287], ["Y", 0.6073, 0.3712, 0.7861], ["N", 0.3757, 0.2061, 0.6477], ["N", 0.739, 0.8836, 0.8378], ["O", 0.4853, 0.6687, 0.7826], ["O", 0.8399, 0.4136, 0.7556], ["O", 0.5441, 0.9211, 0.7286], ["B", 0.3504, 0.5902, 0.8769], ["O", 0.1706, 0.5987, 0.6999], ["O", 0.8723, 0.4963, 0.6963], ["O", 0.5584, 0.1869, 0.6983], ["N", 0.2516, 0.606, 0.6449], ["Y", 0.8602, 0.0191, 0.933], ["O", 0.7281, 0.8404, 0.9008], ["O", 0.4962, 0.4981, 0.9619], ["O", 0.166, 0.5535, 0.76], ["O", 0.5422, 0.1647, 0.765], ["Y", 0.3293, 0.469, 0.757], ["O", 0.0888, 0.543, 0.8322], ["N", 0.2474, 0.8924, 0.7049], ["B", 0.1216, 0.4764, 0.6454], ["N", 0.4987, 0.4823, 0.6503], ["B", 0.1393, 0.9002, 0.7197], ["Y", 0.2959, 0.9924, 0.8576], ["O", 0.5136, 0.0066, 0.9621], ["O", 0.5457, 0.0, 0.6437], ["N", 0.4296, 0.6314, 0.8508], ["Y", 0.3148, 0.7587, 0.732], ["O", 0.2189, 0.4198, 0.8001], ["Y", 0.6099, 0.6577, 0.8213], ["Y", 0.8785, 0.859, 0.8686], ["O", 0.5003, 0.418, 0.8194], ["O", 0.5771, 0.0192, 0.9016], ["O", 0.1904, 0.8637, 0.6437], ["O", 0.3071, 0.0547, 0.8123], ["O", 0.6872, 0.8476, 0.96], ["Y", 0.6909, 0.6936, 0.6662], ["Y", 0.2227, 0.4749, 0.934], ["B", 0.4945, 0.3464, 0.6484], ["O", 0.9328, 0.4972, 0.8907], ["N", 0.8396, 0.2495, 0.8287], ["B", 0.8515, 0.6156, 0.7973], ["O", 0.5935, 0.2214, 0.8303], ["O", 0.6307, 0.3568, 0.6424], ["O", 0.3012, 0.8316, 0.7783], ["N", 0.9126, 0.9861, 0.7162], ["O", 0.8182, 0.4886, 0.8102], ["O", 0.5562, 0.4865, 0.9036], ["Y", 0.986, 0.6372, 0.9339], ["Y", 0.2999, 0.644, 0.8125], ["Y", 0.0722, 0.1436, 0.7485], ["Y", 0.5619, 0.3908, 0.8653], ["Y", 0.3807, 0.0204, 0.6682], ["N", 0.1589, 0.322, 0.714], ["Y", 0.0181, 0.4254, 0.7245], ["O", 0.0788, 0.835, 0.8625], ["O", 0.862, 0.6912, 0.6461], ["Y", 0.8146, 0.2978, 0.9312], ["O", 0.5688, 0.4187, 0.7407], ["O", 0.853, 0.2281, 0.7029], ["Y", 0.7928, 0.5617, 0.7318], ["O", 0.7927, 0.1307, 0.6454], ["N", 0.0167, 0.4763, 0.9538], ["Y", 0.9863, 0.1648, 0.6822], ["Y", 0.4189, 0.1972, 0.7321], ["O", 0.9913, 0.4796, 0.6434], ["Y", 0.1744, 0.0145, 0.938], ["B", 0.7168, 0.2372, 0.8309], ["Y", 0.71, 0.1363, 0.7422], ["O", 0.7457, 0.7312, 0.7133], ["O", 0.9554, 0.2342, 0.9044], ["Y", 0.2535, 0.2479, 0.8157], ["O", 0.0483, 0.0484, 0.7926], ["N", 0.9908, 0.797, 0.717], ["Y", 0.9556, 0.621, 0.8505], ["O", 0.6757, 0.3417, 0.9586], ["O", 0.3409, 0.1539, 0.9642], ["Y", 0.7516, 0.3035, 0.6729], ["O", 0.3685, 0.0298, 0.9053], ["O", 0.8269, 0.6641, 0.9561], ["N", 0.117, 0.3418, 0.6481], ["O", 0.0083, 0.0118, 0.9622], ["Y", 0.1623, 0.2183, 0.8871], ["O", 0.7505, 0.6208, 0.7808], ["O", 0.0299, 0.0066, 0.9024], ["Y", 0.0647, 0.6924, 0.6747], ["Y", 0.3076, 0.498, 0.6818], ["Y", 0.3869, 0.8496, 0.936], ["Y", 0.8697, 0.0674, 0.8104], ["Y", 0.9848, 0.4164, 0.7912], ["O", 0.5893, 0.2434, 0.8996], ["Y", 0.5693, 0.8571, 0.8699], ["O", 0.9796, 0.7249, 0.8028], ["O", 0.3097, 0.2636, 0.7667], ["O", 0.4192, 0.8944, 0.8408], ["Y", 0.1458, 0.9162, 0.7844], ["Y", 0.4849, 0.324, 0.9377], ["O", 0.344, 0.6585, 0.9603], ["B", 0.6704, 0.9939, 0.6467], ["O", 0.3315, 0.2155, 0.8623], ["O", 0.1819, 0.0118, 0.74], ["N", 0.1714, 0.82, 0.9534], ["O", 0.0598, 0.1993, 0.8444], ["B", 0.5156, 0.0999, 0.9023], ["O", 0.7563, 0.6272, 0.8542], ["O", 0.8331, 0.1624, 0.9607], ["Y", 0.645, 0.6673, 0.9344], ["O", 0.4327, 0.6309, 0.7213], ["O", 0.678, 0.992, 0.7796], ["Y", 0.0043, 0.3597, 0.865]]}, "definitions": "The barrier for holes is the channel's valence edge less the insulator's, and that for electrons is the insulator's conduction edge less the channel's. By our own rule, the glass's valence edge passes over one filled level for every 20 anions, which in oxides usually puts it 0.2 to 0.7 eV under the highest, and with nitrogen can put it further. Its conduction edge passes over up to as many empty levels that are spread over fewer than ten atoms.", "run_times": ["r²SCAN and HSE06 on the channel's crystal (4 atoms): 11 s on 16 vCPUs (Intel Xeon).", "melt, quench and vibrations of the glass with PET-MAD, 6 runs (104 atoms): 889 to 1,071 s each on 4 vCPUs (Intel Xeon).", "r²SCAN relaxation of the glass in the DFT code, 6 runs (104 atoms): 426 to 1,480 s each on 16 vCPUs (Intel Xeon).", "levels of the glass in the DFT code, once with HSE06 and twice with dielectric-dependent PBE0, 6 runs (104 atoms): 268 to 472 s each on 16 vCPUs (Intel Xeon).", "melt and quench of the insulator on the channel with PET-MAD, 10 runs (285 atoms): 493 to 1,374 s each on 16 vCPUs (AMD EPYC, Intel Xeon).", "r²SCAN relaxation of the stack in the DFT code, 10 runs (375 atoms): 441 to 1,314 s each on 16 vCPUs (Intel Xeon)."]}